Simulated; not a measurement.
{"what": "Modifying a surface, as before an etch: added Cl, on bare W(110)", "coverage": "1 Cl atom in the cell, which is 1.2 per nm², or 1/12 for each (1×1) cell of the unreconstructed face", "series": "The coverage changes, through 1, 3, 4, 6, 9 and 12 in the cell.", "method": "Plane-wave PAW DFT in our DFT code, with a smooth cutoff centred on 570 eV, a shifted 4×4 mesh, a dipole correction, and Gaussian smearing of 0.2 eV, extrapolated to zero. Slabs and gases were relaxed in r²SCAN+rVV10. RPBE and rev-vdW-DF2 are single points on the r²SCAN+rVV10 structures and lattice, and of those only rev-vdW-DF2 has dispersion. The cell keeps the untreated lattice, so a modified layer can be strained. Energies have no zero-point, thermal or spin–orbit terms, and none is a barrier. Each slab's energy had a search for lower electronic states, spin-polarised ones included. Each gas is the lowest of a few shapes, in each functional's own lowest spin, which needn't be the measured ground state.", "starting_surface": "W₆₀, over 84.8 Å². The slab was cut from the bulk crystal, with 5 atomic layers. The lowest 2 are held at the bulk's places.", "search": "Basin hopping with short anneals, on the learned potentials PET-MAD-XS and PET-MAD-S (1.6), which have no spin, tried 6,798 structures, with the added atoms on the surface, in its bonds and beneath it. The lowest structures with other added elements were also tried here, first on a learned potential. The surface's own atoms could move, but none was added or lost. A structure didn't count if a molecule had come off, if two like added atoms had bonded, if one lay among the held atoms, or if it stood over 6 Å above the starting top. DFT calculated 3 of them and relaxed 1, with PET-MAD-S choosing the optimiser's steps. DFT ranked them without spin, apart from the few that had a search for lower states. The lowest in this cell needn't be the real surface's form, nor one that it can reach.", "known_errors": "This kind's check against measurements passed for structures, and missed for energies and levels. In r²SCAN+rVV10, 25 bond lengths of adatoms on metals, Si and Ge were off by a mean 1.3% (0.03 Å), and the commonest site was right in all 30 layers, though for I on Ni(100) the lowest structure was a rebuilt one, and not the measured overlayer. It overbound H, O, Cl and I on metals by a mean 12% of the bond to the free atom (0.41 eV in 14 cases, against a mark of 8%), and by 28% in the four with a halogen. On those 14, rev-vdW-DF2 erred by 12% and RPBE by 5%. They take the lowest calculated coverage, which can be below the measured one. In r²SCAN+rVV10, eight changes of a work function, ionisation energy or electron affinity were off by a mean 38% (0.51 eV, against a mark of 25%), and 11 of 12 measured signs were right. The largest error was 87% (2.6 eV), for O on diamond, where the search found a rebuilt layer that the real surface needn't have. Against nine measured enthalpies of reactions among main-group gases, the bare electronic energies were off by a mean 2% (0.16 eV) in r²SCAN+rVV10, 8% in RPBE, 5% in rev-vdW-DF2 and 2% in HSE06. Against four of tungsten's fluorides, which also lack spin–orbit coupling, r²SCAN+rVV10 overbound by a mean 7% (0.9 eV). Removal energies haven't been checked against measurements, and aren't etch rates. They can jump by several eV between coverages, with how well the hole heals. Of about 1,600 whose remaining atoms another calculation also reached, a fifth were over 10% lower with the rest in its lowest known form. RPBE's removal energies can be far below the others'. In one test each on Si, TiN and HfO₂, relaxing the slabs in RPBE at its own volume raised them by 1, 5 and 19% (up to 0.65 eV), which closed under a fifth of that difference. A second search, twice as hard and from another seed, ended over 0.05 eV a cell above or below the first in 3 of 78 plain overlayers, and in 33 of 76 rebuilt layers. Those 33 differed by a median 3% of the mean reaction energy (0.04 eV), and four by over 10%. On the same structures and one k-point, VASP differed from our DFT code by a mean 0.7% in both 173 reaction energies (0.01 eV) and 100 removal energies (0.03 eV).", "lowest_structure_in_r²SCAN+rVV10": "The added atoms lie on the surface, and break none of its back bonds.", "reaction_energies_eV (negative is downhill)": [{"reaction": "1/2 Cl₂(g) → Cl(surface)", "mean_from_the_starting_surface": {"r²SCAN+rVV10": -3.09, "RPBE": -2.35, "rev-vdW-DF2": -2.82}, "methods_on_its_sign": "they agree"}, {"reaction": "Cl(g) → Cl(surface)", "mean_from_the_starting_surface": {"r²SCAN+rVV10": -4.4, "RPBE": -3.64, "rev-vdW-DF2": -4.24}, "methods_on_its_sign": "they agree"}, {"reaction": "HCl(g) → Cl(surface) + 1/2 H₂(g)", "mean_from_the_starting_surface": {"r²SCAN+rVV10": -2.13, "RPBE": -1.44, "rev-vdW-DF2": -1.96}, "methods_on_its_sign": "they agree"}], "taking_off_an_atom": {"about": "The energy to take one atom of the surface into the gas, alone or with ligands from within 5 Å. PET-MAD-S ranked up to 12 unlike atoms that have enough within that reach, mostly with only their own and the nearest others, and DFT relaxed what the easiest of those left behind. That had no further search, so each value is an upper bound on its reaction's energy in this cell. A lone atom was taken from a modified site. Bonds and moves are net changes, since a like atom can drop into the hole. Only these products were tried.", "from_this_surface": [{"leaves_as": "W(g)", "its_unpaired_electrons_in_r²SCAN+rVV10": 6, "energy_eV": {"r²SCAN+rVV10": 9.93, "RPBE": 9.03, "rev-vdW-DF2": 10.17}, "methods_on_the_sign": "they agree", "bonds_cut": {"W–W": 6, "W–Cl": 1}, "net_bonds_gained_by_the_rest": {"W–Cl": 1}, "atoms_tried": 2, "largest_move_of_the_rest_Å": 0.86}], "from_the_starting_surface": [{"leaves_as": "W(g)", "its_unpaired_electrons_in_r²SCAN+rVV10": 6, "energy_eV": {"r²SCAN+rVV10": 10.45, "RPBE": 9.5, "rev-vdW-DF2": 10.59}, "methods_on_the_sign": "they agree", "bonds_cut": {"W–W": 6}, "atoms_tried": 1, "largest_move_of_the_rest_Å": 0.06}]}, "the_modified_layer": {"about": "All in r²SCAN+rVV10, as means over each group. For the surface's own atoms, two numbers are the values before and after the modification. Bonds are judged by distance. A back bond joins two of the starting surface's atoms, other than H and terminal groups, and counts as broken once it's 25% longer or another atom has gone into it. ICOHP (more negative for a stronger covalent bond, and not a bond energy) and the bond order ICOBI come from our DFT code's own, still provisional projection, and compare only between bonds of the same elements. Bader's charges are left out where their basins are in doubt. Löwdin's depend on the projection, and show only trends.", "added_atoms": [{"atoms": "1 Cl, bonded to 3 W", "height_over_those_Å": 1.89, "Bader_charge_e": -0.64, "Löwdin_charge_e": -0.16, "Cl–W": {"length_Å": 2.545, "range_Å": [2.48, 2.58], "ICOHP_eV": -2.25, "ICOBI": 0.31}}], "lowest_and_highest_added_atom_over_the_starting_top_Å": [1.93, 1.93], "mean_distance_to_the_nearest_like_added_atom_Å": {"Cl": 8.94}, "the_surface's_atoms": [{"atoms": "3 W, bonded to 1 Cl of the added atoms", "rise_Å": 0.04, "Bader_charge_e": [-0.07, 0.11], "change_of_Löwdin_charge_e": 0.04, "back_bonds_an_atom": {"before": 6.0, "kept": 6.0}, "kept_back_bonds": {"to": "W", "length_Å": [2.718, 2.741], "ICOHP_eV": [-2.6, -2.44], "ICOBI": [0.621, 0.58]}}], "broken_back_bonds_in_the_cell": 0}, "levels_eV": {"work_function_before_and_after": {"r²SCAN+rVV10": [4.93, 4.76], "RPBE": [4.64, 4.49], "rev-vdW-DF2": [5.0, 4.84]}, "its_change": {"r²SCAN+rVV10": -0.18, "RPBE": -0.15, "rev-vdW-DF2": -0.16}}, "other_structures": {"others_that_r²SCAN+rVV10_relaxed_to_within_0.01_to_0.2_eV_a_cell": 0}, "structure": {"about": "Relaxed in r²SCAN+rVV10, in Cartesian Å, and without its 36 deepest atoms.", "cell": [[10.485, 0.0, 0.0], [-3.813, 8.088, 0.0], [0.0, 0.0, 28.0]], "added": ["Cl 3.52 7.36 12.80"], "others": ["W 5.27 7.39 10.91", "W 2.38 6.03 10.91", "W 6.65 0.73 10.91", "W 7.17 3.36 10.88", "W 4.29 2.00 10.88", "W 1.91 3.38 10.87", "W 7.61 6.07 10.87", "W 4.79 4.66 10.87", "W -0.47 4.72 10.86", "W 1.42 0.67 10.86", "W -0.94 2.03 10.86", "W -0.01 7.41 10.86", "W 3.81 6.74 8.73", "W 8.10 1.34 8.73", "W 1.43 8.08 8.73", "W 6.20 5.40 8.72", "W 3.33 4.05 8.72", "W 5.72 2.69 8.71", "W -1.43 6.74 8.71", "W 0.48 2.69 8.71", "W 8.58 4.04 8.71", "W 2.86 1.35 8.71", "W -3.80 8.09 8.70", "W 0.95 5.38 8.70"]}, "run_times": ["r²SCAN+rVV10 relaxation of the starting surface in our DFT code, with other functionals' single points (60 atoms): 1,754 s on 16 vCPUs (AMD EPYC).", "r²SCAN+rVV10 relaxations of a gas in our DFT code, with other functionals' single points, 5 runs (1 to 2 atoms): 29 to 565 s each on 8 vCPUs (AMD EPYC).", "relaxations with the treatment undone, on the learned potential PET-MAD-S (1.6): 19 s on 32 vCPUs (AMD EPYC).", "r²SCAN+rVV10 relaxations of the surfaces that products leave behind, in our DFT code, with other functionals' single points, 2 runs (59 to 60 atoms): 633 to 798 s each on 32 vCPUs (AMD EPYC).", "basin hopping on the learned potentials PET-MAD-XS and PET-MAD-S (1.6), 2 runs (61 atoms): 562 to 580 s each on 16 vCPUs (AMD EPYC).", "r²SCAN+rVV10 relaxations of a coverage's candidates in our DFT code, with other functionals' single points (61 atoms): 794 s on 32 vCPUs (AMD EPYC).", "relaxations with a learned potential, and not DFT (61 atoms): 1 s on one shared H100."]}